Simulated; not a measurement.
{"material": "InAs/Zn₀.₉₃₇₅Mg₀.₀₆₂₅Te on InAs(110)", "family": "junctions between semiconductors of different families", "design": {"substrate": "InAs", "face": "110", "first": "InAs", "second": "Zn0.9375Mg0.0625Te"}, "junction": "InAs/Zn₀.₉₃₇₅Mg₀.₀₆₂₅Te on InAs(110)", "substrate": "InAs", "face": "110", "method": "VASP. Each layer is strained to the substrate's lattice and relaxed in r²SCAN+rVV10. Its band edges are HSE06's, plus the shift that spin–orbit coupling gives the valence edge in r²SCAN. A superlattice of the two, relaxed in r²SCAN, lines them up. An alloy's conduction edge is the centre of its lowest unfolded valley. Its valence edge comes from the centre of its cell's three top levels, split again by the standard three-band formula, with its parents' calculated splitting under this strain and the cell's own strength of spin–orbit coupling.", "check_against_measurements": {"summary": "Against 14 measured junctions between families, the barrier for holes missed by 0.38 eV on average and by up to 0.75. Ten have germanium or its tin alloy as one side, six of them from one laboratory, and all ten steps came out too large in size. Only two join a III–V to a II–VI, and both came out about 0.2 eV too small. The other two, with silicon and copper chloride, came out 0.6 eV too small, and silicon-rich layers were left out of these rules after that was seen. Ten were measured on (001), where the offset depends on the interface's make-up, and all were calculated on (110). Barriers for electrons missed by 0.34 on average, their changes were no better than predicting none, and the gaps weren't scored.", "properties": {"barrier for holes": {"bar": "missed, with values 0.38 eV off on average against a bar of 0.34, though its error in a change is 0.17 where predicting no change has 0.49", "least_change_taken_as_resolved": "0.65 eV"}}, "failed": {"barrier for electrons": "an error in a change of 0.34 eV, against a bar of 0.17 and 0.33 for predicting no change"}}, "limits": "The atoms are at rest and the interfaces abrupt. Each layer is taken as coherent and uniform, whether or not it could be grown so. This method's gaps are mostly too small, by up to about 0.3 eV in cubic III–V compounds, 0.5 in cubic II–VI ones and 0.9 in ZnO, so it can close a narrow gap that is really open. Real interfaces between families mix and dope each other, which is left out. Against the centre of the top levels in cells of 256 atoms, in r²SCAN without spin–orbit coupling, an alloy's valence edge was mostly within 0.04 eV, but up to 0.12 too low in alloys of very unlike anions, whose highest, partly localised level lay up to 0.18 above it. The small cell also mixes the valleys, so the conduction edge can lie 0.3 eV above the cell's lowest level, and is then uncertain by about 0.1.", "definition": "A barrier is the step in energy that a carrier meets in passing from the first layer into the second, as the mean of the superlattice's two interfaces. For electrons it is the second layer's conduction edge less the first's, and for holes the first layer's valence edge less the second's.", "barriers_eV": {"HSE06": {"electrons": 1.547, "holes": 0.317}, "HSE06 with spin–orbit coupling": {"electrons": 1.547, "holes": 0.155}}, "alignment_as_calculated": "of type I, with both carriers in the first layer, though its smaller barrier is near enough to zero for the method's error to change the type", "first_layer": {"material": "InAs", "cell": "four atoms", "unstrained_a_by_Vegards_law_A": 6.086, "mean_strain_in_plane_percent": 0.0, "strain_along_growth_axis_percent": -0.0, "mean_tensile_stress_in_plane_GPa": -0.0, "mean_bond_lengths_A": {"In–As": 2.635}, "band_gap_eV": {"HSE06": 0.407, "HSE06 with spin–orbit coupling": 0.3}, "HSE06_valleys_above_conduction_edge_eV": {"Γ": [-0.0], "L": [1.19, 1.19, 1.19, 1.19], "X": [1.74, 1.74, 1.74], "Δ": [1.8, 1.8, 1.8]}, "r2SCAN_splitting_of_top_two_valence_bands_eV": 0.0, "structure_before_relaxing": {"cell_A": [[4.303, 0.0, 0.0], [0.0, 6.086, 0.0], [0.0, 0.0, 4.303]], "symbols": ["In", "As", "In", "As"], "positions_A": [[0.0, 0.0, 1.076], [0.0, 1.522, 3.228], [2.152, 3.043, 3.228], [2.152, 4.564, 1.076]]}, "structure_after_relaxing": {"cell_A": [[4.303, 0.0, 0.0], [0.0, 6.086, 0.0], [0.0, 0.0, 4.303]], "symbols": ["In", "As", "In", "As"], "positions_A": [[0.0, 0.0, 1.076], [0.0, 1.522, 3.228], [2.152, 3.043, 3.228], [2.152, 4.564, 1.076]]}}, "second_layer": {"material": "Zn0.9375Mg0.0625Te", "cell": "one special quasirandom structure of 32 atoms", "unstrained_a_by_Vegards_law_A": 6.11, "mean_strain_in_plane_percent": -0.39, "strain_along_growth_axis_percent": 0.27, "mean_tensile_stress_in_plane_GPa": -0.4, "mean_bond_lengths_A": {"Mg–Te": 2.739, "Zn–Te": 2.635}, "band_gap_eV": {"HSE06": 2.271, "HSE06 with spin–orbit coupling": 2.002}, "HSE06_valleys_above_conduction_edge_eV": {"Γ": [0.0], "L": [0.45, 0.44, 0.39, 0.39], "Δ": [0.7, 0.7, 0.67], "X": [0.76, 0.76, 0.71]}, "splitting_of_top_two_valence_bands_from_its_parents_under_this_strain_eV": 0.029, "small_cells_own_highest_level_above_the_valence_edge_eV": -0.001, "structure_before_relaxing": {"cell_A": [[8.607, 0.0, 0.0], [0.0, 12.172, 0.0], [0.0, 0.0, 8.661]], "symbols": ["Zn", "Te", "Zn", "Te", "Zn", "Te", "Zn", "Te", "Zn", "Te", "Zn", "Te", "Zn", "Te", "Zn", "Te", "Zn", "Te", "Zn", "Te", "Zn", "Te", "Zn", "Te", "Zn", "Te", "Zn", "Te", "Zn", "Te", "Mg", "Te"], "positions_A": [[0.0, 0.0, 1.083], [0.0, 1.522, 3.248], [2.152, 3.043, 3.248], [2.152, 4.564, 1.083], [0.0, 0.0, 5.413], [0.0, 1.522, 7.579], [2.152, 3.043, 7.579], [2.152, 4.564, 5.413], [0.0, 6.086, 1.083], [0.0, 7.608, 3.248], [2.152, 9.129, 3.248], [2.152, 10.65, 1.083], [0.0, 6.086, 5.413], [0.0, 7.608, 7.579], [2.152, 9.129, 7.579], [2.152, 10.65, 5.413], [4.303, 0.0, 1.083], [4.303, 1.522, 3.248], [6.455, 3.043, 3.248], [6.455, 4.564, 1.083], [4.303, 0.0, 5.413], [4.303, 1.522, 7.579], [6.455, 3.043, 7.579], [6.455, 4.564, 5.413], [4.303, 6.086, 1.083], [4.303, 7.608, 3.248], [6.455, 9.129, 3.248], [6.455, 10.65, 1.083], [4.303, 6.086, 5.413], [4.303, 7.608, 7.579], [6.455, 9.129, 7.579], [6.455, 10.65, 5.413]]}, "structure_after_relaxing": {"cell_A": [[8.607, 0.0, 0.0], [0.0, 12.172, 0.0], [0.0, 0.0, 8.664]], "symbols": ["Zn", "Te", "Zn", "Te", "Zn", "Te", "Zn", "Te", "Zn", "Te", "Zn", "Te", "Zn", "Te", "Zn", "Te", "Zn", "Te", "Zn", "Te", "Zn", "Te", "Zn", "Te", "Zn", "Te", "Zn", "Te", "Zn", "Te", "Mg", "Te"], "positions_A": [[0.021, 0.027, 1.088], [0.011, 1.539, 3.244], [2.152, 3.045, 3.254], [2.152, 4.539, 1.096], [0.024, 0.029, 5.397], [0.002, 1.521, 7.577], [2.152, 3.043, 7.589], [2.152, 4.535, 5.41], [0.015, 6.066, 1.099], [-0.0, 7.602, 3.25], [2.152, 9.13, 3.256], [2.152, 10.646, 1.087], [0.017, 6.062, 5.399], [0.064, 7.537, 7.58], [2.152, 9.126, 7.589], [2.152, 10.645, 5.421], [4.283, 0.027, 1.088], [4.293, 1.539, 3.244], [6.455, 3.046, 3.256], [6.455, 4.559, 1.09], [4.279, 0.029, 5.397], [4.302, 1.521, 7.577], [6.455, 3.047, 7.588], [6.455, 4.559, 5.418], [4.288, 6.066, 1.099], [4.304, 7.602, 3.25], [6.455, 9.132, 3.249], [6.455, 10.717, 1.151], [4.286, 6.062, 5.399], [4.239, 7.537, 7.58], [6.455, 9.148, 7.569], [6.455, 10.726, 5.335]]}}, "superlattice_before_relaxing": {"cell_A": [[8.607, 0.0, 0.0], [0.0, 12.172, 0.0], [0.0, 0.0, 34.542]], "symbols": ["In", "As", "In", "As", "In", "As", "In", "As", "In", "As", "In", "As", "In", "As", "In", "As", "In", "As", "In", "As", "In", "As", "In", "As", "In", "As", "In", "As", "In", "As", "In", "As", "In", "As", "In", "As", "In", "As", "In", "As", "In", "As", "In", "As", "In", "As", "In", "As", "In", "As", "In", "As", "In", "As", "In", "As", "In", "As", "In", "As", "In", "As", "In", "As", "Zn", "Te", "Zn", "Te", "Zn", "Te", "Zn", "Te", "Zn", "Te", "Zn", "Te", "Zn", "Te", "Zn", "Te", "Zn", "Te", "Zn", "Te", "Zn", "Te", "Zn", "Te", "Zn", "Te", "Zn", "Te", "Zn", "Te", "Mg", "Te", "Zn", "Te", "Zn", "Te", "Zn", "Te", "Zn", "Te", "Zn", "Te", "Zn", "Te", "Zn", "Te", "Zn", "Te", "Zn", "Te", "Zn", "Te", "Zn", "Te", "Zn", "Te", "Zn", "Te", "Zn", "Te", "Zn", "Te", "Mg", "Te"], "positions_A": [[8.607, 0.0, 1.076], [8.607, 1.522, 3.228], [2.152, 3.043, 3.228], [2.152, 4.564, 1.076], [8.607, 0.0, 5.379], [8.607, 1.522, 7.531], [2.152, 3.043, 7.531], [2.152, 4.564, 5.379], [8.607, 0.0, 9.683], [8.607, 1.522, 11.834], [2.152, 3.043, 11.834], [2.152, 4.564, 9.683], [8.607, 0.0, 13.986], [8.607, 1.522, 16.138], [2.152, 3.043, 16.138], [2.152, 4.564, 13.986], [8.607, 6.086, 1.076], [8.607, 7.608, 3.228], [2.152, 9.129, 3.228], [2.152, 10.65, 1.076], [8.607, 6.086, 5.379], [8.607, 7.608, 7.531], [2.152, 9.129, 7.531], [2.152, 10.65, 5.379], [8.607, 6.086, 9.683], [8.607, 7.608, 11.834], [2.152, 9.129, 11.834], [2.152, 10.65, 9.683], [8.607, 6.086, 13.986], [8.607, 7.608, 16.138], [2.152, 9.129, 16.138], [2.152, 10.65, 13.986], [4.303, 0.0, 1.076], [4.303, 1.522, 3.228], [6.455, 3.043, 3.228], [6.455, 4.564, 1.076], [4.303, 0.0, 5.379], [4.303, 1.522, 7.531], [6.455, 3.043, 7.531], [6.455, 4.564, 5.379], [4.303, 0.0, 9.683], [4.303, 1.522, 11.834], [6.455, 3.043, 11.834], [6.455, 4.564, 9.683], [4.303, 0.0, 13.986], [4.303, 1.522, 16.138], [6.455, 3.043, 16.138], [6.455, 4.564, 13.986], [4.303, 6.086, 1.076], [4.303, 7.608, 3.228], [6.455, 9.129, 3.228], [6.455, 10.65, 1.076], [4.303, 6.086, 5.379], [4.303, 7.608, 7.531], [6.455, 9.129, 7.531], [6.455, 10.65, 5.379], [4.303, 6.086, 9.683], [4.303, 7.608, 11.834], [6.455, 9.129, 11.834], [6.455, 10.65, 9.683], [4.303, 6.086, 13.986], [4.303, 7.608, 16.138], [6.455, 9.129, 16.138], [6.455, 10.65, 13.986], [0.021, 0.027, 18.302], [0.011, 1.539, 20.458], [2.152, 3.045, 20.468], [2.152, 4.539, 18.31], [0.024, 0.029, 22.611], [0.002, 1.521, 24.791], [2.152, 3.043, 24.803], [2.152, 4.535, 22.624], [0.015, 6.066, 18.313], [8.607, 7.602, 20.464], [2.152, 9.13, 20.47], [2.152, 10.646, 18.3], [0.017, 6.062, 22.612], [0.064, 7.537, 24.794], [2.152, 9.126, 24.803], [2.152, 10.645, 22.635], [4.283, 0.027, 18.302], [4.293, 1.539, 20.458], [6.455, 3.046, 20.47], [6.455, 4.559, 18.304], [4.279, 0.029, 22.611], [4.302, 1.521, 24.791], [6.455, 3.047, 24.802], [6.455, 4.559, 22.632], [4.288, 6.066, 18.313], [4.304, 7.602, 20.464], [6.455, 9.132, 20.463], [6.455, 10.717, 18.364], [4.286, 6.062, 22.612], [4.239, 7.537, 24.794], [6.455, 9.148, 24.782], [6.455, 10.726, 22.549], [0.021, 0.027, 26.966], [0.011, 1.539, 29.122], [2.152, 3.045, 29.132], [2.152, 4.539, 26.974], [0.024, 0.029, 31.275], [0.002, 1.521, 33.455], [2.152, 3.043, 33.467], [2.152, 4.535, 31.288], [0.015, 6.066, 26.977], [8.607, 7.602, 29.128], [2.152, 9.13, 29.134], [2.152, 10.646, 26.964], [0.017, 6.062, 31.277], [0.064, 7.537, 33.458], [2.152, 9.126, 33.467], [2.152, 10.645, 31.299], [4.283, 0.027, 26.966], [4.293, 1.539, 29.122], [6.455, 3.046, 29.134], [6.455, 4.559, 26.968], [4.279, 0.029, 31.275], [4.302, 1.521, 33.455], [6.455, 3.047, 33.466], [6.455, 4.559, 31.296], [4.288, 6.066, 26.977], [4.304, 7.602, 29.128], [6.455, 9.132, 29.127], [6.455, 10.717, 27.028], [4.286, 6.062, 31.276], [4.239, 7.537, 33.458], [6.455, 9.148, 33.447], [6.455, 10.726, 31.213]]}, "superlattice_after_relaxing": {"cell_A": [[8.607, 0.0, 0.0], [0.0, 12.172, 0.0], [0.0, 0.0, 34.542]], "symbols": ["In", "As", "In", "As", "In", "As", "In", "As", "In", "As", "In", "As", "In", "As", "In", "As", "In", "As", "In", "As", "In", "As", "In", "As", "In", "As", "In", "As", "In", "As", "In", "As", "In", "As", "In", "As", "In", "As", "In", "As", "In", "As", "In", "As", "In", "As", "In", "As", "In", "As", "In", "As", "In", "As", "In", "As", "In", "As", "In", "As", "In", "As", "In", "As", "Zn", "Te", "Zn", "Te", "Zn", "Te", "Zn", "Te", "Zn", "Te", "Zn", "Te", "Zn", "Te", "Zn", "Te", "Zn", "Te", "Zn", "Te", "Zn", "Te", "Zn", "Te", "Zn", "Te", "Zn", "Te", "Zn", "Te", "Mg", "Te", "Zn", "Te", "Zn", "Te", "Zn", "Te", "Zn", "Te", "Zn", "Te", "Zn", "Te", "Zn", "Te", "Zn", "Te", "Zn", "Te", "Zn", "Te", "Zn", "Te", "Zn", "Te", "Zn", "Te", "Zn", "Te", "Zn", "Te", "Mg", "Te"], "positions_A": [[8.613, -0.079, 1.199], [8.612, 1.519, 3.271], [2.152, 3.038, 3.224], [2.152, 4.468, 1.022], [8.608, -0.025, 5.407], [8.608, 1.502, 7.552], [2.152, 3.026, 7.53], [2.152, 4.553, 5.382], [8.608, -0.017, 9.707], [8.607, 1.497, 11.863], [2.152, 3.021, 11.829], [2.152, 4.545, 9.684], [8.607, -0.014, 14.03], [8.608, 1.452, 16.214], [2.152, 2.941, 16.046], [2.152, 4.548, 13.975], [8.616, 5.965, 1.186], [8.605, 7.592, 3.246], [2.152, 9.115, 3.188], [2.152, 10.593, 1.007], [8.604, 6.072, 5.402], [8.606, 7.589, 7.553], [2.152, 9.11, 7.525], [2.152, 10.62, 5.363], [8.607, 6.066, 9.705], [8.607, 7.581, 11.862], [2.152, 9.106, 11.828], [2.152, 10.631, 9.68], [8.607, 6.07, 14.03], [8.606, 7.539, 16.212], [2.152, 9.026, 16.046], [2.152, 10.635, 13.976], [4.297, -0.079, 1.199], [4.298, 1.519, 3.271], [6.455, 3.034, 3.197], [6.455, 4.489, 1.004], [4.303, -0.025, 5.407], [4.303, 1.502, 7.552], [6.455, 3.025, 7.522], [6.455, 4.544, 5.366], [4.302, -0.017, 9.707], [4.303, 1.497, 11.863], [6.455, 3.021, 11.827], [6.455, 4.544, 9.679], [4.303, -0.014, 14.03], [4.302, 1.452, 16.214], [6.455, 2.941, 16.051], [6.455, 4.546, 13.977], [4.295, 5.965, 1.186], [4.306, 7.592, 3.246], [6.455, 9.125, 3.227], [6.455, 10.63, 1.086], [4.306, 6.072, 5.402], [4.304, 7.589, 7.553], [6.455, 9.11, 7.546], [6.455, 10.624, 5.396], [4.303, 6.066, 9.705], [4.304, 7.581, 11.862], [6.455, 9.105, 11.83], [6.455, 10.636, 9.691], [4.303, 6.07, 14.03], [4.304, 7.539, 16.212], [6.455, 9.026, 16.038], [6.455, 10.636, 13.972], [0.005, 0.09, 18.217], [0.005, 1.558, 20.43], [2.152, 3.067, 20.459], [2.152, 4.639, 18.341], [0.022, 0.058, 22.595], [0.0, 1.539, 24.784], [2.152, 3.056, 24.789], [2.152, 4.56, 22.617], [0.001, 6.185, 18.219], [8.606, 7.629, 20.451], [2.152, 9.146, 20.486], [2.152, 10.71, 18.354], [0.016, 6.093, 22.598], [0.061, 7.563, 24.782], [2.152, 9.143, 24.791], [2.152, 10.677, 22.636], [4.298, 0.09, 18.217], [4.299, 1.558, 20.43], [6.455, 3.071, 20.479], [6.455, 4.636, 18.35], [4.281, 0.058, 22.595], [4.303, 1.539, 24.784], [6.455, 3.064, 24.793], [6.455, 4.587, 22.633], [4.302, 6.185, 18.219], [4.304, 7.629, 20.451], [6.455, 9.151, 20.455], [6.455, 10.716, 18.33], [4.287, 6.093, 22.598], [4.242, 7.562, 24.782], [6.455, 9.168, 24.773], [6.455, 10.751, 22.536], [0.022, 0.04, 26.962], [0.008, 1.563, 29.107], [2.152, 3.066, 29.124], [2.152, 4.559, 26.963], [0.021, 0.039, 31.246], [-0.002, 1.578, 33.405], [2.152, 3.125, 33.543], [2.152, 4.55, 31.291], [0.016, 6.086, 26.962], [8.608, 7.626, 29.107], [2.152, 9.15, 29.127], [2.152, 10.662, 26.957], [0.019, 6.076, 31.239], [0.073, 7.602, 33.396], [2.152, 9.235, 33.54], [2.152, 10.666, 31.293], [4.282, 0.04, 26.962], [4.295, 1.563, 29.107], [6.455, 3.073, 29.125], [6.455, 4.582, 26.957], [4.282, 0.039, 31.246], [4.306, 1.578, 33.405], [6.455, 3.138, 33.531], [6.455, 4.581, 31.293], [4.287, 6.086, 26.962], [4.303, 7.626, 29.107], [6.455, 9.151, 29.118], [6.455, 10.734, 27.019], [4.284, 6.076, 31.239], [4.231, 7.602, 33.396], [6.455, 9.211, 33.513], [6.455, 10.73, 31.222]]}, "run_times": ["r²SCAN+rVV10 relaxation of a strained layer in VASP, 2 runs (4 to 32 atoms): 54 to 1,743 s each on 16 vCPUs (AMD EPYC, Intel Xeon).", "r²SCAN and HSE06 levels of a strained layer in VASP, 2 runs (4 to 32 atoms): 94 to 1,971 s each on 16 vCPUs (AMD EPYC, Intel Xeon).", "r²SCAN levels of a strained layer, without and with spin–orbit coupling, in VASP, 2 runs (4 to 32 atoms): 46 to 783 s each on 16 vCPUs (AMD EPYC, Intel Xeon).", "r²SCAN relaxation of the superlattice in VASP (128 atoms): 4,936 s on 60 vCPUs (AMD EPYC)."]}